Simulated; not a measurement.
{"formula": "Tl3CaNi2F9", "space_group": "P-3m1", "property": "altermagnetism and spin splitting", "method": {"name": "r²SCAN+U (U = 2.4 eV on Ni)", "program": "dft", "known_error": "Its classing of a given order agreed with a second analysis for all 137 antiferromagnets in our tests, so it is as sure as the calculated order and structure."}, "notes": ["In the calculated order, spins are opposed in all of the Ni–Ni pairs at 4.13 Å and in none at 5.92 Å. The real crystal's pattern can be another.", "The values leave out spin–orbit coupling.", "The remaining notes are on the crystal's structure and ground state.", "In our tests on five chlorides and bromides, the gap in r²SCAN with a U was up to 1.5 eV too narrow. We have tested no fluoride, whose gap may be several eV too narrow.", "With spin–orbit coupling a gap in r²SCAN+U is usually too narrow, so it needn't be nearer the real one than the gap without.", "r²SCAN+U can choose the wrong magnetic order, or give one to a crystal that really has none."], "values": {"is_altermagnet": false, "largest_spin_moment_within_a_sphere_μB": 1.75}, "structure": {"cell": {"a": 5.922, "c": 7.317}, "sites": [["Tl", "1a", 0, 0, 0], ["Tl", "2d", "1/3", "2/3", 0.3193], ["Ca", "1b", 0, 0, 0.5], ["Ni", "2d", "1/3", "2/3", 0.8421], ["F", "3e", 0.5, 0, 0], ["F", "6i", 0.1748, 0.8252, 0.6828]], "relaxed_in": "r²SCAN+U (U = 2.4 eV on Ni)", "starting_structure": "a calculated one from the Alexandria database"}, "ground_state": {"method": "r²SCAN+U", "program": "dft", "energy_above_hull_meV_per_atom": 8, "magnetic_order": "antiferromagnetic"}, "notes_on_the_results": {"notes": ["It isn't an altermagnet, since an inversion takes one spin's atoms to the other's, which makes the two spins' bands the same at every k-point. None of the orders that were searched is one."]}}